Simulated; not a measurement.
{"material": "amorphous Hf₈₇Si₁₃ oxynitride with 31% N", "nominal_atomic_percent": {"Hf": 31.85, "N": 19.65, "O": 43.74, "Si": 4.76}, "how_its_cells_were_made": "The learned potential PET-MAD-S 1.6 cooled 6 melts of about 102 atoms (starting temperature 4100 to 4400 K) at 90 to 98 K/ps, with its pressure corrected to DFT's, to 45% of their starting temperature, and then to 300 K in a few ps. VASP, in r²SCAN+rVV10 without spin, then relaxed each glass's atoms and volume at 0 K. Springs kept the hot anions from pairing. So fast a quench leaves more disorder than a real glass has, and the composition may really crystallise or unmix.", "cell": "Number 3 of 6. One cell's values scatter about the glass's.", "atoms_in_the_cell": {"Hf": 32, "N": 20, "O": 44, "Si": 5}, "structure": {"method": "A learned potential's quench, last relaxed in r²SCAN+rVV10 by our DFT code.", "cubic_cell_side_angstrom": 10.663, "positions_angstrom": {"Hf": [[10.38, 7.71, 6.16], [7.8, 3.62, 6.44], [1.19, 2.96, 4.25], [3.08, 5.71, 4.24], [4.19, 2.0, 3.44], [4.22, 3.8, 6.48], [2.67, 6.99, 7.39], [9.47, 1.61, 8.66], [6.58, 0.94, 5.66], [4.57, 9.41, 8.67], [9.44, 9.77, 4.0], [8.25, 4.85, 9.25], [6.28, 1.48, 8.7], [3.48, 4.27, 1.38], [2.69, 1.75, 9.61], [2.04, 9.01, 3.96], [10.51, 3.36, 1.15], [4.82, 10.66, 1.1], [6.3, 4.59, 3.63], [1.01, 3.75, 7.37], [6.85, 3.15, 0.82], [5.95, 6.82, 7.34], [1.11, 9.59, 9.12], [2.72, 0.97, 6.16], [8.43, 0.03, 0.64], [7.97, 6.99, 0.94], [1.58, 0.8, 1.93], [8.77, 2.07, 3.61], [5.02, 8.86, 5.06], [3.38, 7.66, 1.33], [8.5, 8.79, 8.88], [0.31, 6.36, 9.96]], "N": [[9.13, 7.8, 4.4], [2.73, 3.83, 3.2], [6.98, 2.78, 4.57], [10.64, 4.91, 3.34], [8.89, 6.86, 9.66], [4.41, 8.06, 6.87], [4.41, 1.89, 5.48], [10.0, 7.1, 1.51], [4.34, 5.55, 7.96], [8.05, 5.25, 4.81], [5.31, 3.51, 2.12], [2.27, 4.51, 5.81], [0.03, 2.05, 2.75], [0.36, 9.65, 2.5], [4.61, 0.66, 9.67], [1.76, 5.3, 8.72], [7.47, 2.95, 9.53], [9.97, 9.38, 10.51], [4.91, 5.06, 4.97], [2.28, 1.13, 3.88]], "O": [[3.55, 6.05, 10.61], [7.08, 6.58, 2.88], [1.45, 8.0, 0.33], [8.83, 0.69, 5.04], [6.6, 1.1, 0.8], [1.69, 7.08, 2.9], [5.96, 2.97, 7.26], [4.62, 8.79, 0.22], [10.01, 4.56, 10.2], [5.61, 0.02, 7.25], [7.09, 5.24, 0.29], [3.91, 7.88, 3.74], [5.18, 0.32, 3.06], [2.86, 8.35, 8.88], [9.48, 3.63, 7.75], [6.72, 9.86, 4.81], [1.19, 5.27, 1.08], [0.39, 9.45, 5.23], [6.49, 7.33, 5.38], [7.45, 8.85, 0.7], [7.34, 5.3, 7.51], [3.26, 9.86, 5.33], [8.38, 3.41, 2.01], [1.9, 7.34, 5.53], [2.97, 9.59, 2.1], [1.59, 2.65, 0.61], [8.71, 8.19, 7.07], [2.51, 0.06, 8.02], [2.96, 2.69, 7.72], [7.93, 1.59, 7.15], [3.53, 1.52, 1.37], [10.18, 10.41, 8.16], [6.4, 8.24, 8.7], [9.59, 1.68, 0.11], [7.81, 0.12, 9.28], [1.77, 0.14, 10.56], [9.7, 3.34, 5.09], [0.75, 2.23, 8.78], [3.74, 3.63, 10.01], [8.46, 0.29, 2.59], [1.03, 2.07, 6.09], [10.38, 5.67, 6.07], [4.05, 5.95, 2.31], [0.59, 7.67, 8.13]], "Si": [[0.08, 8.65, 1.16], [7.73, 6.89, 4.4], [0.49, 6.12, 2.32], [9.71, 4.97, 4.74], [3.39, 5.09, 9.29]]}}, "density": {"method": "The volume that VASP's r²SCAN+rVV10 gave after the learned potential's quench.", "known_error": "It was 4% from the measured density (root mean square) in 45 oxide glasses and dense films.", "g_per_cm3": 9.36}, "thermal_conductivity": {"method": "Calculated by the harmonic theory of Allen and Feldman, in r²SCAN+rVV10 without spin, by our plane-wave PAW DFT code. That relaxed the cell's atoms again at its volume, to 0.003 eV/Å, and found its force constants by perturbation theory, at 500 eV and Γ. They were interpolated to 4×4×4 wavevectors, with the long-ranged forces of the Born charges. A mode's diffusivity sums its couplings to the others by the heat flux, and we gave that sum's delta function a Gaussian's standard deviation of 1.2 meV, which is four spacings of the lower half of the modes. The modes have Bose–Einstein statistics, and the structure is frozen at every temperature. Anharmonicity, the long free paths of sound waves, any electrons' heat and a film's interfaces are left out.", "known_error": "It usually reads low, and it failed its check on films. For about 55 bulk oxide glasses at room temperature, it gave a median 0.8 of the measured value, and 0.65 to 1.1 for eight in ten. About a quarter of those were measured as diffusivities, which we multiplied by our own heat capacities. For 19 oxide and nitride films the median was 0.8 too, but that range was 0.5 to 1.6, and it predicted the changes between one laboratory's films no better than assuming none. In–Zn and In–Ga–Zn oxides read 0.45 to 0.75, and no oxide of Hf or Zr could be checked. Other temperatures are nearly unchecked, and the cold values can be much lower still, as Si₃N₄'s was at 100 K.", "at_300_k_w_per_m_k": 0.792, "along_x_y_and_z_at_300_k_w_per_m_k": [0.752, 0.779, 0.844], "by_temperature_w_per_m_k": {"100 K": 0.375, "150 K": 0.521, "200 K": 0.639, "250 K": 0.727, "300 K": 0.792, "400 K": 0.874, "500 K": 0.92, "600 K": 0.948}}, "dielectric_response": {"method": "Perturbation theory in r²SCAN+rVV10 by our DFT code, on a shifted 2×2×2 mesh, with the ions' part from the harmonic modes at Γ. One soft mode can dominate that part in a cell.", "known_error": "These weren't themselves checked against measurements. In 356 oxide cells both constants were a median 2% above those of a method in VASP, whose static constant erred by about 25% against measured oxides. That one was 1.6 to 1.8 times too high for five of nine films with much La or Zr, and only 0.4 to 0.6 of the four highest measured constants, those of Nb₂O₅, SrTa₂O₆, LaLuO₃ and a bismuth borate.", "electronic_dielectric_constant": 5.17, "static_dielectric_constant": 21.8, "mean_born_charges_e": {"Hf": 4.91, "N": -3.06, "O": -2.56, "Si": 3.38}}, "run_times": ["r²SCAN+rVV10 relaxation, perturbation theory with a field and Allen–Feldman sums in our DFT code (101 atoms): 906 s on 16 vCPUs (AMD EPYC)."]}